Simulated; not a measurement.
{"formula": "Na2W4O13", "space_group": "C2/m", "property": "dielectric response", "method": {"name": "r²SCAN perturbation theory, at 0 K", "program": "dft"}, "notes": ["The indices and the reflectance, at normal incidence, hold well below the gap and above the vibrations, and the polarisability is by Clausius and Mossotti's relation. A single permittivity is a mean over directions, and the single index and the reflectance follow from the mean electronic permittivity. The principal indices are listed lowest first, and the birefringence is their spread.", "Tensors have x along a and y in the plane of a and b, and a Born tensor is that of the atom at its site's listed position, with a row for each direction of the field. An element's sites are numbered in the structure's order.", "The listed frequencies are harmonic, at Γ and transverse, with each degenerate set given once, and a negative one is imaginary. Stability away from Γ wasn't calculated.", "The values leave out spin–orbit coupling.", "The remaining notes are on the crystal's structure and ground state.", "The gap in r²SCAN is typically 20 to 30% too narrow, by our tests."], "caution": "Some of these results are doubtful; see the notes after them.", "structure": {"cell": {"a": 16.527, "b": 3.776, "c": 8.414, "beta": 96.15}, "sites": [["Na", "4i", 0.2877, 0, 0.8072], ["W", "4i", 0.0877, 0, 0.8704], ["W", "4i", 0.0984, 0, 0.4759], ["O", "2a", 0, 0, 0], ["O", "4i", -0.0011, 0, 0.6551], ["O", "4i", 0.1526, 0, 0.6937], ["O", "4i", 0.1722, 0, 0.0132], ["O", "4i", 0.1749, 0, 0.3499], ["O", "4i", 0.4057, 0, 0.5028], ["O", "4i", 0.4234, 0, 0.1442]], "relaxed_in": "r²SCAN", "starting_structure": "a calculated one from the Materials Project"}, "values": {"static_permittivity": null, "electronic_permittivity": 4.4, "ionic_permittivity": null, "refractive_index": 2.1, "principal_refractive_indices": [1.82, 2.049, 2.385], "birefringence": 0.564, "reflectance_below_the_gap": 0.126, "electronic_polarisability_Å3_per_formula_unit": 33.1, "static_permittivity_tensor": null, "electronic_permittivity_tensor": [[3.37, 0, -0.21], [0, 5.69, 0], [-0.21, 0, 4.14]], "born_charges_e": [{"site": "Na", "mean": 1.33, "tensor": [[1.65, 0, -0.02], [0, 1.06, 0], [0.04, 0, 1.29]]}, {"site": "W1", "mean": 8.11, "tensor": [[5.4, 0, -0.56], [0, 11.07, 0], [-2.19, 0, 7.86]]}, {"site": "W2", "mean": 6.86, "tensor": [[4.21, 0, -0.46], [0, 10.8, 0], [1.35, 0, 5.56]]}, {"site": "O1", "mean": -2.86, "tensor": [[-3.52, 0, 2.0], [0, -1.75, 0], [4.08, 0, -3.32]]}, {"site": "O2", "mean": -2.19, "tensor": [[-2.33, 0, -0.82], [0, -1.57, 0], [-1.78, 0, -2.67]]}, {"site": "O3", "mean": -2.6, "tensor": [[-1.58, 0, 0.51], [0, -1.66, 0], [0.55, 0, -4.57]]}, {"site": "O4", "mean": -1.78, "tensor": [[-2.11, 0, -0.88], [0, -1.22, 0], [-1.1, 0, -1.99]]}, {"site": "O5", "mean": -1.64, "tensor": [[-2.12, 0, 1.01], [0, -1.29, 0], [1.04, 0, -1.49]]}, {"site": "O6", "mean": -3.22, "tensor": [[-0.59, 0, 0.07], [0, -8.04, 0], [-0.3, 0, -1.03]]}, {"site": "O7", "mean": -3.44, "tensor": [[-0.76, 0, 0.14], [0, -8.26, 0], [0.36, 0, -1.3]]}], "infrared_active_frequencies_cm-1": [-138, -64, 73, 94, 133, 142, 165, 187, 197, 210, 221, 283, 291, 310, 322, 336, 346, 371, 404, 544, 580, 593, 610, 801, 832, 929, 973], "permittivity_that_each_adds": null, "other_optical_frequencies_cm-1": [-67, -65, 62, 118, 132, 134, 153, 167, 200, 213, 226, 232, 274, 291, 300, 320, 333, 362, 374, 432, 535, 564, 591, 667, 814, 931, 968], "highest_polar_longitudinal_frequency_cm-1": 984}, "ground_state": {"method": "r²SCAN", "program": "dft", "energy_above_hull_meV_per_atom": 6, "magnetic_order": "none"}, "notes_on_the_results": {"notes": ["The static permittivity is too unsure to count as a result. A vibration at Γ is imaginary, at 138i cm⁻¹, so in r²SCAN the crystal would distort, unless zero-point motion or heat holds it. The ions' response holds only at a minimum. Moving the atoms along the vibration at 138i cm⁻¹ would lower the space group to C2. From the electrons and the real vibrations alone, the static permittivity would be 17.1 along b, and from 7.66 to 35.5 in the plane of a and c, with a mean of 20.1. That leaves out a polar vibration that came out imaginary or at zero, so a real crystal's value may be far higher for a field along that vibration's dipole.", "The lowest optical vibration's kinetic energy is 73% O and 25% W, and the highest one's 95% O.", "By site, the lowest vibration's kinetic energy is 19% W1, 17% O3, 12% O1, 12% O7 and 12% O2.", "The structure's symmetry forbids piezoelectricity.", "The remaining notes are on the crystal's structure and ground state.", "The crystal lies 6 meV per atom above another structure of this formula, one from the Materials Project in space group P-1."], "on_the_method": {"known_error": "In our tests against measurements, in r²SCAN, electronic permittivities under 5, in transition metals' compounds, were typically 10% off (4 crystals)."}}, "run_times": {"this_property": ["r²SCAN DFPT Γ-point phonons, permittivity and Born charges with their ground state (19 atoms, 80 k-points, further k-points of its own for the field's response): 6 s on one H100 GPU."]}}